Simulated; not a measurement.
{"material": "KTaO₃/SrZr₀.₅Ti₀.₅O₃ on KTaO₃(001)", "family": "junctions of perovskite oxides", "design": {"substrate": "KTaO3", "face": "001", "first": "KTaO3", "second": "SrZr0.5Ti0.5O3"}, "junction": "KTaO₃/SrZr₀.₅Ti₀.₅O₃ on KTaO₃(001)", "structure": "perovskite", "substrate": "KTaO₃", "face": "(001)", "method": {"program": "dft", "version": "0.2.0 for most permittivities and relaxations of superlattices", "settings": "PAW at 520 eV. Each layer is relaxed in r²SCAN as a strained bulk crystal. Its band edges are those of a dielectric-dependent hybrid, which is PBE0 with its share of exact exchange set once to the inverse of the layer's electronic permittivity in r²SCAN. r²SCAN adds the shifts from a finer k-mesh and from spin–orbit coupling. The potentials at the atoms of an r²SCAN superlattice line up the two layers, whose middles are held while the interfaces relax, and the barriers are the mean of its two interfaces'."}, "check_against_measurements": {"summary": "The barrier for holes was compared with five measured junctions (Schafranek et al., 2011; Treske et al., 2015; Baniecki et al., 2017; Kim et al., 2019; Hoffmann et al., 2026), which are too few for a verdict. Two of the five are photoemission values that their authors think 0.3 and 0.4 eV too small, and two more junctions were left out since laboratories disagree. Its mean error was 0.58 eV in a value, more than the measured values' mean size of 0.34 eV, and 0.43 eV in a change between two junctions, which beats predicting no change (0.73 eV) only through one of the five. Two barriers calculated as 1.1 eV were measured as 0.16 and 0.30 eV, and one calculated as −0.54 eV as 0.15 eV. HSE06, which hadn't been chosen beforehand, did better on the same five, with 0.37 eV in a value and 0.16 eV in a change. The barrier for electrons did worse than predicting no change, with a mean error of 1.2 eV on six junctions, whose values were derived from valence offsets and gaps, or from tunnelling fits that their authors call underestimates (Kim et al., 2017 and 2019; Cho et al., 2021). Alloys and the gaps are unchecked.", "properties": {"barrier for holes": {"bar": "missed, with too few cases, an error in a change of 0.43 eV, against a bar of 0.35 and 0.73 for predicting no change, and an error in a value of 0.58 eV, against a bar of 0.17", "least_change_taken_as_resolved": "0.75 eV"}}, "failed": {"barrier for electrons": "an error in a change of 0.83 eV, against a bar of 0.13 and 0.27 for predicting no change"}}, "warnings": "An alloy is one small ordered cell, the interfaces are undoped, and the atoms don't vibrate. Whether a layer could be grown, or would relax its strain, separate or take another structure, is untested. Each bulk layer keeps a centre of inversion, so a ferroelectric is calculated unpolarised. The superlattice's free planes can polarise. In five junctions with a titanate, barring their moves in the plane changed the r²SCAN line-up by up to 0.05 eV. Relaxed in the DFT code's r²SCAN, eleven alloys' lattice constants lay from 0.1% below to 0.8% above the interpolated ones, so an alloy's strains can be out by that much. Two B cations in equal amounts are in rock-salt order, whose gap may be far from a random alloy's. The layers share an AO plane at one interface and a BO₂ plane at the other, and the barriers are the mean of the two. Those planes leave no charge even where the cations' valences differ, so any electron gas is left out.", "definitions": "The barrier for electrons is the second layer's conduction edge less the first's, and that for holes is the first's valence edge less the second's. Of the four methods, the last is the result, and the only one that the check against measurements speaks of. The substrate only sets the lattice in the plane. Strain is positive under tension, against a lattice that in an alloy is interpolated linearly between calculated ones.", "barriers_from_the_first_layer_into_the_second_eV": {"r²SCAN": {"electrons": 0.509, "holes": -0.017}, "HSE06": {"electrons": 0.649, "holes": -0.013}, "dielectric-dependent hybrid": {"electrons": 0.628, "holes": 0.016}, "that hybrid with spin–orbit coupling": {"electrons": 0.763, "holes": 0.016}}, "calculated_alignment": "between straddling and staggered, as one barrier is under 0.1 eV", "layers": [{"material": "KTaO₃", "is_an_ordered_model_of_an_alloy": false, "strains_along_the_cell_vectors_in_the_plane_percent": [0.0, 0.0], "principal_strains_in_the_plane_percent": [0.0, 0.0], "strain_along_the_growth_percent": -0.0, "mean_bonds_A": {"Ta–O": 1.995}, "mean_B_O_B_angles_degrees": {"in the plane": 180.0, "across the plane": 180.0}, "electronic_permittivity_r2scan": 4.91, "share_of_exact_exchange": 0.204, "orbitals_of_the_edges_r2scan": {"valence": {"O 2p": 1.0}, "conduction": {"Ta 5d": 1.0}}, "gap_eV": {"r²SCAN": 2.626, "HSE06": 3.579, "dielectric-dependent hybrid": 3.922, "that hybrid with spin–orbit coupling": 3.775}, "structure_before_relaxing_A": {"symbols": ["O", "O", "O", "O", "O", "O", "O", "O", "O", "O", "O", "O", "Ta", "Ta", "Ta", "Ta", "K", "K", "K", "K"], "cell": [[5.643, 0.0, 0.0], [0.0, 5.643, 0.0], [0.0, 0.0, 7.98]], "positions": [[1.269675, 1.551825, -0.19951], [4.091175, 1.269675, 0.19951], [1.551825, 4.373325, -0.19951], [4.373325, 4.091175, 0.19951], [0.282136, 0.0, 1.995], [2.539364, 2.8215, 1.995], [1.269675, 1.551825, 4.18951], [4.091175, 1.269675, 3.79049], [1.551825, 4.373325, 4.18951], [4.373325, 4.091175, 3.79049], [-0.282136, 0.0, 5.985], [3.103636, 2.8215, 5.985], [0.0, 0.0, 0.0], [2.8215, 2.8215, 0.0], [0.0, 0.0, 3.99], [2.8215, 2.8215, 3.99], [2.8215, 0.0, 1.995], [0.0, 2.8215, 1.995], [2.8215, 0.0, 5.985], [0.0, 2.8215, 5.985]]}, "structure_after_relaxing_A": {"symbols": ["O", "O", "O", "O", "O", "O", "O", "O", "O", "O", "O", "O", "Ta", "Ta", "Ta", "Ta", "K", "K", "K", "K"], "cell": [[5.643, 0.0, 0.0], [0.0, 5.643, 0.0], [0.0, 0.0, 7.979833]], "positions": [[1.410542, 1.410984, 7.979311], [4.232042, 1.410516, 0.000522], [1.410958, 4.232484, 7.979311], [4.232458, 4.232016, 0.000522], [0.000791, -5.2e-05, 1.994958], [2.820709, 2.821448, 1.994958], [1.410542, 1.410984, 3.990439], [4.232042, 1.410516, 3.989395], [1.410958, 4.232484, 3.990439], [4.232458, 4.232016, 3.989395], [5.642209, 5.2e-05, 5.984875], [2.822291, 2.821552, 5.984875], [0.0, -0.0, 0.0], [2.8215, 2.8215, 0.0], [0.0, -0.0, 3.989917], [2.8215, 2.8215, 3.989917], [2.821659, -0.000217, 1.994958], [-0.000159, 2.821283, 1.994958], [2.821341, 0.000217, 5.984875], [0.000159, 2.821717, 5.984875]]}}, {"material": "SrZr₀.₅Ti₀.₅O₃", "is_an_ordered_model_of_an_alloy": true, "strains_along_the_cell_vectors_in_the_plane_percent": [-0.44, -0.44], "principal_strains_in_the_plane_percent": [-0.44, -0.44], "strain_along_the_growth_percent": 0.95, "mean_bonds_A": {"Zr–O": 2.084, "Ti–O": 1.965}, "mean_B_O_B_angles_degrees": {"in the plane": 161.0, "across the plane": 172.5}, "electronic_permittivity_r2scan": 4.84, "share_of_exact_exchange": 0.207, "orbitals_of_the_edges_r2scan": {"valence": {"O 2p": 0.998}, "conduction": {"O 2p": 0.032, "Zr 4d": 0.284, "Ti 3d": 0.683}}, "gap_eV": {"r²SCAN": 3.119, "HSE06": 4.215, "dielectric-dependent hybrid": 4.565, "that hybrid with spin–orbit coupling": 4.554}, "structure_before_relaxing_A": {"symbols": ["O", "O", "O", "O", "O", "O", "O", "O", "O", "O", "O", "O", "Zr", "Ti", "Ti", "Zr", "Sr", "Sr", "Sr", "Sr"], "cell": [[5.643, 0.0, 0.0], [0.0, 5.643, 0.0], [0.0, 0.0, 8.037289]], "positions": [[1.269675, 1.551825, -0.200926], [4.091175, 1.269675, 0.200926], [1.551825, 4.373325, -0.200926], [4.373325, 4.091175, 0.200926], [0.282158, 0.0, 2.009322], [2.539342, 2.8215, 2.009322], [1.551825, 1.269675, 4.219571], [4.373325, 1.551825, 3.817718], [1.269675, 4.091175, 4.219571], [4.091175, 4.373325, 3.817718], [-0.282158, 0.0, 6.027967], [3.103658, 2.8215, 6.027967], [0.0, 0.0, 0.0], [2.8215, 2.8215, 0.0], [0.0, 0.0, 4.018644], [2.8215, 2.8215, 4.018644], [2.8215, 0.0, 2.009322], [0.0, 2.8215, 2.009322], [2.8215, 0.0, 6.027967], [0.0, 2.8215, 6.027967]]}, "structure_after_relaxing_A": {"symbols": ["O", "O", "O", "O", "O", "O", "O", "O", "O", "O", "O", "O", "Zr", "Ti", "Ti", "Zr", "Sr", "Sr", "Sr", "Sr"], "cell": [[5.643, 0.0, 0.0], [0.0, 5.643, 0.0], [0.010014, -0.032812, 8.092048]], "positions": [[1.236325, 1.648823, 8.014573], [3.96132, 1.225957, 0.093686], [1.691694, 4.384231, 7.998362], [4.416689, 3.961365, 0.077476], [0.134408, -0.028296, 2.081077], [2.692099, 2.83339, 1.964947], [1.600196, 1.123459, 4.1235], [4.508187, 1.579137, 3.952338], [1.144827, 4.031051, 4.139711], [4.052818, 4.486729, 3.968548], [5.518606, -0.004516, 6.010971], [2.960915, 2.776797, 6.127102], [0.0, -0.0, -0.0], [2.8215, 2.8215, 0.0], [0.005007, -0.016406, 4.046024], [2.826507, 2.805094, 4.046024], [2.807939, -0.015201, 2.023729], [0.018568, 2.820295, 2.022295], [2.845075, -0.017611, 6.068319], [-0.008554, 2.789893, 6.069753]]}}], "superlattice": {"thicknesses_A": {"KTaO₃": 21.9, "SrZr₀.₅Ti₀.₅O₃": 26.3}, "atoms_held": [1, 3, 6, 8, 11, 14, 17, 20, 23, 26, 29, 31, 34, 36, 39, 42, 45, 48, 51, 53, 56, 59, 63, 66, 70, 73, 76, 79, 82, 85, 89, 92, 95, 98, 102, 105, 108, 111, 115, 118], "structure_before_relaxing_A": {"symbols": ["O", "O", "O", "O", "O", "O", "O", "O", "O", "O", "O", "O", "O", "O", "O", "O", "O", "O", "O", "O", "O", "O", "O", "O", "O", "O", "O", "O", "O", "O", "O", "O", "O", "Ta", "Ta", "Ta", "Ta", "Ta", "Ta", "Ta", "Ta", "Ta", "Ta", "Ta", "K", "K", "K", "K", "K", "K", "K", "K", "K", "K", "K", "O", "O", "O", "O", "O", "O", "O", "O", "O", "O", "O", "O", "O", "O", "O", "O", "O", "O", "O", "O", "O", "O", "O", "O", "O", "O", "O", "O", "O", "O", "O", "O", "O", "O", "O", "O", "O", "O", "O", "Zr", "Zr", "Zr", "Ti", "Ti", "Ti", "Ti", "Ti", "Ti", "Ti", "Zr", "Zr", "Zr", "Sr", "Sr", "Sr", "Sr", "Sr", "Sr", "Sr", "Sr", "Sr", "Sr", "Sr", "Sr", "Sr"], "cell": [[5.643, 0.0, 0.0], [0.0, 5.643, 0.0], [0.032545, -0.106639, 48.243697]], "positions": [[1.443087, 1.304345, 48.243175], [1.410542, 1.410984, 7.979311], [1.410542, 1.410984, 15.959144], [4.232042, 1.410516, 7.980355], [4.232042, 1.410516, 15.960188], [1.443503, 4.125845, 48.243175], [1.410958, 4.232484, 7.979311], [1.410958, 4.232484, 15.959144], [4.232458, 4.232016, 7.980355], [4.232458, 4.232016, 15.960188], [5.643791, -5.2e-05, 1.994958], [5.643791, -5.2e-05, 9.974791], [5.643791, -5.2e-05, 17.954624], [2.820709, 2.821448, 1.994958], [2.820709, 2.821448, 9.974791], [2.820709, 2.821448, 17.954624], [1.410542, 1.410984, 3.990439], [1.410542, 1.410984, 11.970272], [1.410542, 1.410984, 19.950105], [4.232042, 1.410516, 3.989395], [4.232042, 1.410516, 11.969228], [4.232042, 1.410516, 19.949061], [1.410958, 4.232484, 3.990439], [1.410958, 4.232484, 11.970272], [1.410958, 4.232484, 19.950105], [4.232458, 4.232016, 3.989395], [4.232458, 4.232016, 11.969228], [4.232458, 4.232016, 19.949061], [5.642209, 5.2e-05, 5.984875], [5.642209, 5.2e-05, 13.964708], [2.822291, 2.821552, 5.984875], [2.822291, 2.821552, 13.964708], [2.822291, 2.821552, 21.944541], [-0.0, -0.0, -0.0], [5.643, -0.0, 7.979833], [5.643, -0.0, 15.959666], [2.8215, 2.8215, 7.979833], [2.8215, 2.8215, 15.959666], [5.643, -0.0, 3.989917], [5.643, -0.0, 11.96975], [5.643, -0.0, 19.949583], [2.8215, 2.8215, 3.989917], [2.8215, 2.8215, 11.96975], [2.8215, 2.8215, 19.949583], [2.821659, -0.000217, 1.994958], [2.821659, -0.000217, 9.974791], [2.821659, -0.000217, 17.954624], [5.642841, 2.821283, 1.994958], [5.642841, 2.821283, 9.974791], [5.642841, 2.821283, 17.954624], [2.821341, 0.000217, 5.984875], [2.821341, 0.000217, 13.964708], [5.643159, 2.821717, 5.984875], [5.643159, 2.821717, 13.964708], [5.643159, 2.821717, 21.944541], [1.228814, 1.673432, 23.890078], [1.238828, 1.64062, 31.982126], [1.248842, 1.607808, 40.074174], [3.963824, 1.217754, 24.061239], [3.973838, 1.184942, 32.153287], [3.983852, 1.15213, 40.245335], [3.96132, 1.225957, 0.093686], [1.684184, 4.40884, 23.873867], [1.694198, 4.376028, 31.965915], [1.704212, 4.343216, 40.057963], [4.419192, 3.953162, 24.045029], [4.429206, 3.92035, 32.137077], [4.43922, 3.887538, 40.229125], [4.416689, 3.961365, 0.077476], [0.136911, -0.036499, 26.04863], [0.146925, -0.069311, 34.140678], [0.156939, 5.540877, 42.232726], [2.694602, 2.825187, 25.9325], [2.704616, 2.792375, 34.024548], [2.71463, 2.759563, 42.116596], [1.6027, 1.115256, 28.091053], [1.612714, 1.082444, 36.183101], [1.622728, 1.049632, 44.275149], [4.510691, 1.570934, 27.919891], [4.520705, 1.538122, 36.011939], [4.530719, 1.50531, 44.103987], [1.14733, 4.022848, 28.107264], [1.157344, 3.990036, 36.199312], [1.167358, 3.957224, 44.29136], [4.055322, 4.478526, 27.936101], [4.065336, 4.445714, 36.028149], [4.075349, 4.412902, 44.120197], [5.511096, 0.020093, 21.886476], [5.52111, -0.012719, 29.978524], [5.531124, -0.045531, 38.070572], [5.541138, -0.078343, 46.16262], [2.963419, 2.768594, 30.094655], [2.973433, 2.735782, 38.186703], [2.983447, 2.70297, 46.278751], [5.645503, -0.008203, 23.967553], [5.655518, -0.041015, 32.059601], [5.665532, -0.073827, 40.151649], [2.824004, 2.813297, 23.967553], [2.834018, 2.780485, 32.059601], [2.844032, 2.747673, 40.151649], [2.8215, 2.8215, -0.0], [5.65051, -0.024609, 28.013577], [5.660524, -0.057421, 36.105625], [5.670538, -0.090233, 44.197673], [2.82901, 2.796891, 28.013577], [2.839024, 2.764079, 36.105625], [2.849038, 2.731267, 44.197673], [2.810442, -0.023404, 25.991282], [2.820456, -0.056216, 34.08333], [2.83047, -0.089028, 42.175378], [0.021071, 2.812092, 25.989848], [0.031085, 2.77928, 34.081896], [0.041099, 2.746468, 42.173944], [2.837564, 0.006998, 21.943824], [2.847579, -0.025814, 30.035872], [2.857592, -0.058626, 38.12792], [2.867607, -0.091438, 46.219968], [5.63695, 2.78169, 30.037306], [5.646964, 2.748878, 38.129354], [5.656978, 2.716066, 46.221402]]}, "structure_after_relaxing_A": {"symbols": ["O", "O", "O", "O", "O", "O", "O", "O", "O", "O", "O", "O", "O", "O", "O", "O", "O", "O", "O", "O", "O", "O", "O", "O", "O", "O", "O", "O", "O", "O", "O", "O", "O", "Ta", "Ta", "Ta", "Ta", "Ta", "Ta", "Ta", "Ta", "Ta", "Ta", "Ta", "K", "K", "K", "K", "K", "K", "K", "K", "K", "K", "K", "O", "O", "O", "O", "O", "O", "O", "O", "O", "O", "O", "O", "O", "O", "O", "O", "O", "O", "O", "O", "O", "O", "O", "O", "O", "O", "O", "O", "O", "O", "O", "O", "O", "O", "O", "O", "O", "O", "O", "Zr", "Zr", "Zr", "Ti", "Ti", "Ti", "Ti", "Ti", "Ti", "Ti", "Zr", "Zr", "Zr", "Sr", "Sr", "Sr", "Sr", "Sr", "Sr", "Sr", "Sr", "Sr", "Sr", "Sr", "Sr", "Sr"], "cell": [[5.643, 0.0, 0.0], [0.0, 5.643, 0.0], [0.032545, -0.106639, 48.243697]], "positions": [[1.419883, 1.309436, 48.130465], [1.410542, 1.410984, 7.979311], [1.409793, 1.409324, 15.956705], [4.232042, 1.410516, 7.980355], [4.234675, 1.409375, 15.962953], [1.458146, 4.132708, 48.136043], [1.410958, 4.232484, 7.979311], [1.410131, 4.232647, 15.955104], [4.232458, 4.232016, 7.980355], [4.234838, 4.232099, 15.961984], [5.650709, 0.002953, 1.972455], [5.643791, -5.2e-05, 9.974791], [5.653773, -0.003671, 17.948281], [2.812347, 2.830972, 1.974158], [2.820709, 2.821448, 9.974791], [2.810242, 2.82255, 17.952656], [1.407483, 1.417319, 3.975487], [1.410542, 1.410984, 11.970272], [1.436003, 1.383434, 19.99164], [4.234851, 1.416692, 3.969717], [4.232042, 1.410516, 11.969228], [4.222078, 1.398653, 19.944113], [1.409943, 4.243573, 3.976921], [1.410958, 4.232484, 11.970272], [1.426329, 4.248696, 19.993612], [4.234487, 4.24231, 3.971237], [4.232458, 4.232016, 11.969228], [4.207639, 4.257529, 19.957247], [5.64123, 0.003763, 5.977554], [5.642209, 5.2e-05, 13.964708], [2.822932, 2.825106, 5.979244], [2.822291, 2.821552, 13.964708], [2.86276, 2.802425, 21.918175], [0.00328, 0.058689, 0.005388], [5.643, 0.0, 7.979833], [5.643526, -0.000291, 15.945278], [2.8215, 2.8215, 7.979833], [2.820443, 2.821574, 15.970291], [5.642985, 0.007999, 3.993201], [5.643, 0.0, 11.96975], [5.650493, 0.001421, 19.93126], [2.820622, 2.830697, 3.953453], [2.8215, 2.8215, 11.96975], [2.83579, 2.823306, 19.988184], [2.821702, 0.026709, 1.96253], [2.821659, -0.000217, 9.974791], [2.824053, -0.000378, 17.934931], [5.64554, 2.839953, 1.962335], [5.642841, 2.821283, 9.974791], [5.646099, 2.820889, 17.948951], [2.821493, 0.003921, 5.975834], [2.821341, 0.000217, 13.964708], [5.642658, 2.825181, 5.97589], [5.643159, 2.821717, 13.964708], [5.652296, 2.825406, 22.010231], [1.349867, 1.567253, 23.989667], [1.238828, 1.64062, 31.982126], [1.246207, 1.607919, 40.096845], [4.036664, 1.291201, 24.043912], [3.973838, 1.184942, 32.153287], [3.975161, 1.137544, 40.237086], [4.216019, 1.386806, -0.080197], [1.644087, 4.358931, 23.913846], [1.694198, 4.376028, 31.965915], [1.709005, 4.343234, 40.088513], [4.315535, 4.05769, 24.094198], [4.429206, 3.92035, 32.137077], [4.451285, 3.874284, 40.227977], [4.238228, 4.206753, -0.075869], [0.119741, -0.045382, 26.063397], [0.146925, -0.069311, 34.140678], [0.106413, 5.559484, 42.254806], [2.714155, 2.824825, 25.946412], [2.704616, 2.792375, 34.024548], [2.762875, 2.749662, 42.13545], [1.604561, 1.117631, 28.092634], [1.612714, 1.082444, 36.183101], [1.632187, 1.033596, 44.267673], [4.516265, 1.582764, 27.923009], [4.520705, 1.538122, 36.011939], [4.539527, 1.505936, 44.194705], [1.142716, 4.02126, 28.107693], [1.157344, 3.990036, 36.199312], [1.151977, 3.944881, 44.259602], [4.046026, 4.489778, 27.954282], [4.065336, 4.445714, 36.028149], [4.071714, 4.420495, 44.186348], [5.582373, 0.000851, 21.885353], [5.52504, -0.008454, 29.982518], [5.531124, -0.045531, 38.070572], [5.631634, -0.114289, 46.230588], [2.962551, 2.76582, 30.099392], [2.973433, 2.735782, 38.186703], [2.885382, 2.721031, 46.300773], [5.654923, -0.008011, 23.992084], [5.655518, -0.041015, 32.059601], [5.663928, -0.077938, 40.157575], [2.819619, 2.820303, 24.019829], [2.834018, 2.780485, 32.059601], [2.850732, 2.74146, 40.162918], [2.834489, 2.907441, 0.025246], [5.649194, -0.021529, 28.018306], [5.660524, -0.057421, 36.105625], [5.678947, -0.094868, 44.215489], [2.829975, 2.801997, 28.026723], [2.839024, 2.764079, 36.105625], [2.849226, 2.73058, 44.229364], [2.818701, -0.007916, 25.975605], [2.820456, -0.056216, 34.08333], [2.836788, -0.097974, 42.198698], [0.017217, 2.819859, 25.977057], [0.031085, 2.77928, 34.081896], [0.036754, 2.729717, 42.19872], [2.836891, 0.019785, 22.032628], [2.846024, -0.021888, 30.036899], [2.857592, -0.058626, 38.12792], [2.863435, -0.073535, 46.285908], [5.636935, 2.782066, 30.036894], [5.646964, 2.748878, 38.129354], [5.673146, 2.739868, 46.286021]]}}, "run_times": ["r²SCAN relaxation of a strained layer in the DFT code, 4 runs (20 atoms): 20 to 59 s each on 16 vCPUs (AMD EPYC, Intel Xeon).", "r²SCAN bands and permittivity of a strained layer in the DFT code, 2 runs (20 atoms): 50 to 124 s each on 16 vCPUs (AMD EPYC, Intel Xeon).", "r²SCAN, HSE06, dielectric-dependent hybrid and spin–orbit levels of a strained layer in the DFT code, 2 runs (20 atoms): 105 to 161 s each on 16 vCPUs (AMD EPYC, Intel Xeon).", "r²SCAN relaxation of the superlattice (120 atoms): 212 s on 16 vCPUs (Intel Xeon)."]}